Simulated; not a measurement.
{"series": "Zr on C's site in 3C-SiC, at each charge, as a scatterer of heat", "what_changes": "the charge", "about": "These values are gathered from the members' own records, and the series may have further members that aren't given here. A pair of members is compared in the methods that have both. The methods disagree on it if two put it in opposite orders, each by more than any stated margin, and it's otherwise too close to tell if one is within that margin. Signs are counted likewise. A percentage is null where the mean size is within the margin. Agreement between methods doesn't show that they're right.", "quantities": [{"quantity": "the thermal resistivity that 1e20 defects per cm³ add at 300 K, in m K/kW", "methods_and_checks": ["Each value is from VASP's force constants in that method, our T-matrix for one defect, and phono3py's Boltzmann equation, with our own sum over the three lowest branches. HSE06 and PBEsol take part of their force constants from r²SCAN, so the three aren't independent. Scattering by free carriers is left out, and for dopants that give them the measured added resistivity is typically four times r²SCAN's. For other impurities r²SCAN's is typically off by a factor of 1.6, either way. Both missed our pass mark of 1.5. Defects nearly always lower the conductivity, so the tally of signs says little here."], "members": [{"member": "a charge of +2", "note": "In r²SCAN the guest has moved 1.3 Å off the site of the C that it replaces, so it isn't a plain substitution, and is more like an interstitial beside a vacancy.", "r²SCAN": 5.31, "HSE06": 5.26, "PBEsol": 5.87}, {"member": "a charge of 0", "note": "In r²SCAN the guest has moved 1.0 Å off the site of the C that it replaces, so it isn't a plain substitution, and is more like an interstitial beside a vacancy.", "r²SCAN": 6.05, "HSE06": 5.6, "PBEsol": 6.57}], "agreement": {"all methods": {"on_each_member's_sign": {"agree": 2, "disagree": 0}, "on_each_pair's_order": {"agree": 1, "disagree": 0}}, "HSE06 against r²SCAN": {"on_each_member's_sign": {"agree": 2, "disagree": 0}, "on_each_pair's_order": {"agree": 1, "disagree": 0}, "mean_difference": -0.25, "mean_absolute_difference_as_percent_of_the_mean_size": 4.4, "mean_absolute_difference_in_changes_between_members_as_percent_of_their_mean_size": 54.1}, "PBEsol against r²SCAN": {"on_each_member's_sign": {"agree": 2, "disagree": 0}, "on_each_pair's_order": {"agree": 1, "disagree": 0}, "mean_difference": 0.54, "mean_absolute_difference_as_percent_of_the_mean_size": 9.5, "mean_absolute_difference_in_changes_between_members_as_percent_of_their_mean_size": 5.4}}}, {"quantity": "the fall in the conductivity, as a mean over directions, at 300 K with 1e20 defects per cm³, in per cent", "methods_and_checks": ["Each value is from VASP's force constants in that method, our T-matrix for one defect, and phono3py's Boltzmann equation, with our own sum over the three lowest branches. HSE06 and PBEsol take part of their force constants from r²SCAN, so the three aren't independent. Scattering by free carriers is left out, and for dopants that give them the measured added resistivity is typically four times r²SCAN's. For other impurities r²SCAN's is typically off by a factor of 1.6, either way. Both missed our pass mark of 1.5. Defects nearly always lower the conductivity, so the tally of signs says little here."], "members": [{"member": "a charge of +2", "note": "In r²SCAN the guest has moved 1.3 Å off the site of the C that it replaces, so it isn't a plain substitution, and is more like an interstitial beside a vacancy.", "r²SCAN": 71.7, "HSE06": 73.1, "PBEsol": 73.1}, {"member": "a charge of 0", "note": "In r²SCAN the guest has moved 1.0 Å off the site of the C that it replaces, so it isn't a plain substitution, and is more like an interstitial beside a vacancy.", "r²SCAN": 74.3, "HSE06": 74.3, "PBEsol": 75.2}], "agreement": {"margin": 1.0, "all methods": {"on_each_member's_sign": {"agree": 2, "disagree": 0}, "on_each_pair's_order": {"agree": 1, "disagree": 0}}, "HSE06 against r²SCAN": {"on_each_member's_sign": {"agree": 2, "disagree": 0}, "on_each_pair's_order": {"agree": 1, "disagree": 0}, "mean_difference": 0.7, "mean_absolute_difference_as_percent_of_the_mean_size": 1.0, "mean_absolute_difference_in_changes_between_members_as_percent_of_their_mean_size": 53.8}, "PBEsol against r²SCAN": {"on_each_member's_sign": {"agree": 2, "disagree": 0}, "on_each_pair's_order": {"agree": 1, "disagree": 0}, "mean_difference": 1.15, "mean_absolute_difference_as_percent_of_the_mean_size": 1.6, "mean_absolute_difference_in_changes_between_members_as_percent_of_their_mean_size": 19.2}}}, {"quantity": "the guest's mean stiffness against being moved alone, as a change in per cent from that of the atom that it replaces", "methods_and_checks": ["Each value is from VASP's force constants in that method, our T-matrix for one defect, and phono3py's Boltzmann equation, with our own sum over the three lowest branches. HSE06 and PBEsol take part of their force constants from r²SCAN, so the three aren't independent. Scattering by free carriers is left out, and for dopants that give them the measured added resistivity is typically four times r²SCAN's. For other impurities r²SCAN's is typically off by a factor of 1.6, either way. Both missed our pass mark of 1.5."], "members": [{"member": "a charge of +2", "note": "In r²SCAN the guest has moved 1.3 Å off the site of the C that it replaces, so it isn't a plain substitution, and is more like an interstitial beside a vacancy.", "r²SCAN": 31.0, "HSE06": 31.0, "PBEsol": 30.0}, {"member": "a charge of 0", "note": "In r²SCAN the guest has moved 1.0 Å off the site of the C that it replaces, so it isn't a plain substitution, and is more like an interstitial beside a vacancy.", "r²SCAN": 7.0, "HSE06": 6.0, "PBEsol": 4.0}], "agreement": {"margin": 2.0, "all methods": {"on_each_member's_sign": {"agree": 2, "disagree": 0}, "on_each_pair's_order": {"agree": 1, "disagree": 0}}, "HSE06 against r²SCAN": {"on_each_member's_sign": {"agree": 2, "disagree": 0}, "on_each_pair's_order": {"agree": 1, "disagree": 0}, "mean_difference": -0.5, "mean_absolute_difference_as_percent_of_the_mean_size": 2.6, "mean_absolute_difference_in_changes_between_members_as_percent_of_their_mean_size": 4.2}, "PBEsol against r²SCAN": {"on_each_member's_sign": {"agree": 2, "disagree": 0}, "on_each_pair's_order": {"agree": 1, "disagree": 0}, "mean_difference": -2.0, "mean_absolute_difference_as_percent_of_the_mean_size": 10.5, "mean_absolute_difference_in_changes_between_members_as_percent_of_their_mean_size": 8.3}}}]}